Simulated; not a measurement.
{"material": "amorphous Ti₅₇Si₂₉Ta₁₄ oxide", "family": "optical oxide films and glasses", "design": {"base": "Ti", "second": "Ta", "second_percent": 14, "third": "Si", "third_percent": 29, "fourth": null, "fourth_percent": 0}, "nominal_atomic_percent": {"O": 67.43, "Si": 9.45, "Ta": 4.56, "Ti": 18.57}, "method": "One cell of this glass, which learned potentials quenched from the melt and DFT then relaxed. One cell's values scatter about the glass's. Springs kept the hot anions from pairing. So fast a quench leaves more disorder than a real glass has, and the composition may really crystallise or unmix. VASP then calculated the cells in r²SCAN+rVV10 at one k-point, without spin. A cell counts as relaxed if no force is over 0.15 eV/Å. A learned potential proposes how the ions follow a strain or a field, and directions in which it slides are pinned. That can leave one cell's modulus a fifth too high. The moduli are Voigt's averages, an upper bound. Neighbours are counted within 1.32 times the cation's usual distance to its three nearest anions, and their means are over the cations. The mean bond length averages each kind of bond's median. The formation energy is from the elements' crystals and molecules, whose runs had their own cutoff and k-meshes, with no correction. The electrons' responses are plain r²SCAN's. The spectrum is of independent electrons on a finer mesh, with the empty bands raised by HSE06's shift. Tauc's line is fitted where α is 30,000 to 200,000 per cm, and no gap is given where it ends well below the cells' lowest transitions. The index is at 633 nm, from ε∞ in a finite field, with that spectrum's dispersion.", "check_against_measurements": {"summary": "Against measurements on dense films and bulk glasses of oxides and oxynitrides, this method's mean error, and its root-mean-square error in a change, were: density 1% low and 5% (45 cases); Young's modulus 18% low and 21% (29 cases); index 1% high and 3% (34 cases); dielectric constant κ 3% low and 37% (76 cases); Tauc gap 13% low and 23% (31 cases, and 1 with no value). Over amorphous materials of all sorts, they were 1% high and 2% for 50 bond lengths, and 1% high and 13% for 53 coordination numbers. No formation energy or thermal conductivity was compared.", "properties": {"density": {"bar": "met", "least_change_taken_as_resolved": "12%"}, "Young's modulus": {"bar": "missed, with an error in a change of 21% (23% among films), against a bar of 11% and 64% for predicting no change", "least_change_taken_as_resolved": "26%"}, "refractive index": {"bar": "missed, with an error in a change of 4.1% among films, against a bar of 3.5% and 19% for predicting no change", "least_change_taken_as_resolved": "7%"}, "dielectric constant κ": {"bar": "missed, with an error in a change of 37% (45% among films), against a bar of 15% and 90% for predicting no change", "least_change_taken_as_resolved": "57%"}, "Tauc gap": {"bar": "missed, with an error in a change of 23%, against a bar of 9% and 39% for predicting no change", "least_change_taken_as_resolved": "26%"}, "mean bond length": {"bar": "missed, with an error in a change of 2.7% among films, against a bar of 2% and 22% for predicting no change", "least_change_taken_as_resolved": "4%"}, "mean coordination number": {"bar": "missed, with an error in a change of 13% (15% among films), against a bar of 10% and 69% for predicting no change", "least_change_taken_as_resolved": "17%"}}}, "atoms_in_the_cell": {"O": 69, "Si": 9, "Ta": 6, "Ti": 18}, "density_g_per_cm3": 4.434, "youngs_modulus_gpa": 94.106, "mean_coordination": 5.061, "mean_bond_length_angstrom": 1.86, "formation_energy_ev_per_atom": -3.121, "bulk_modulus_gpa": 75.944, "shear_modulus_gpa": 36.377, "failures": [], "structure_from_the_learned_potential": {"cubic_cell_side_angstrom": 10.736, "positions_angstrom": {"O": [[9.657, 6.828, 6.521], [7.408, 1.285, 10.275], [9.507, 4.932, 8.533], [8.085, 2.855, 8.146], [3.412, 3.978, 7.84], [8.172, 8.132, 8.824], [8.864, 1.136, 6.022], [4.657, 5.848, 6.449], [9.816, 2.85, 3.562], [8.955, 4.035, 5.938], [0.752, 6.96, 2.239], [5.022, 1.25, 3.927], [3.026, 0.629, 1.412], [1.338, 3.337, 9.013], [9.826, 7.101, 10.612], [7.135, 3.025, 4.459], [7.895, 5.604, 3.743], [0.575, 9.806, 2.327], [4.394, 9.784, 5.653], [6.044, 3.722, 7.124], [5.234, 8.115, 7.451], [5.455, 10.231, 8.563], [4.221, 3.608, 5.275], [0.586, 0.924, 4.495], [2.254, 2.559, 3.649], [7.031, 9.37, 0.327], [9.737, 5.047, 1.842], [7.533, 9.607, 6.497], [7.692, 3.07, 1.603], [3.092, 1.508, 6.472], [3.158, 7.89, 4.218], [6.695, 6.812, 1.381], [0.896, 5.23, 10.299], [4.315, 9.589, 10.613], [9.835, 3.235, 10.634], [6.118, 3.749, 10.022], [7.656, 0.048, 3.965], [4.738, 1.529, 10.215], [4.337, 5.362, 0.613], [2.841, 2.956, 0.345], [0.51, 4.944, 4.13], [0.966, 8.984, 10.535], [3.403, 5.449, 3.174], [1.732, 9.409, 5.745], [2.919, 10.517, 3.698], [2.569, 9.331, 8.43], [7.814, 8.244, 3.642], [5.927, 0.719, 1.434], [7.031, 7.065, 5.81], [1.263, 5.72, 7.433], [4.947, 3.17, 1.958], [0.689, 0.822, 7.481], [0.542, 1.718, 1.328], [5.654, 9.417, 2.85], [5.522, 6.727, 3.849], [6.719, 5.961, 8.068], [0.803, 3.305, 6.319], [2.191, 0.952, 9.519], [4.149, 7.548, 1.774], [8.765, 0.31, 1.739], [10.137, 0.318, 9.903], [10.514, 9.247, 7.818], [7.913, 5.569, 10.305], [3.172, 6.781, 9.16], [9.661, 9.496, 5.384], [5.571, 7.388, 10.065], [1.481, 4.365, 1.796], [6.235, 1.138, 6.445], [8.913, 8.494, 1.458]], "Si": [[4.039, 6.933, 3.283], [8.355, 10.481, 5.338], [3.209, 1.393, 10.701], [5.177, 6.764, 0.774], [7.076, 6.933, 4.173], [0.445, 5.405, 2.559], [5.914, 6.734, 6.929], [4.557, 4.256, 6.707], [3.066, 9.357, 4.853]], "Ta": [[4.093, 8.472, 9.048], [7.861, 7.613, 10.71], [9.149, 1.355, 0.299], [10.227, 5.093, 6.871], [8.262, 3.818, 3.232], [7.575, 2.578, 6.367]], "Ti": [[2.217, 5.235, 8.808], [6.1, 2.57, 0.675], [0.941, 10.096, 9.127], [0.382, 10.537, 5.941], [9.708, 5.266, 10.551], [5.741, 10.193, 6.786], [9.032, 8.401, 7.26], [4.636, 0.091, 2.617], [1.856, 2.202, 7.654], [5.872, 10.623, 10.364], [1.355, 0.612, 2.603], [0.659, 3.069, 4.487], [3.517, 4.27, 1.786], [0.975, 3.322, 0.186], [7.516, 9.665, 2.476], [0.047, 8.349, 1.266], [3.658, 1.99, 4.802], [7.248, 4.4, 8.816]]}}, "structure_relaxed_by_dft": {"cubic_cell_side_angstrom": 10.736, "positions_angstrom": {"O": [[9.677, 6.864, 6.496], [7.404, 1.288, 10.275], [9.601, 4.963, 8.506], [8.091, 2.886, 8.162], [3.431, 3.967, 7.842], [8.153, 8.13, 8.821], [8.864, 1.124, 6.032], [4.659, 5.854, 6.441], [9.834, 2.845, 3.56], [9.008, 4.01, 5.964], [0.747, 6.966, 2.236], [5.018, 1.23, 3.918], [3.012, 0.6, 1.422], [1.373, 3.326, 9.037], [9.817, 7.084, 10.621], [7.179, 3.046, 4.468], [7.905, 5.611, 3.767], [0.561, 9.802, 2.323], [4.382, 9.777, 5.646], [6.049, 3.717, 7.107], [5.232, 8.13, 7.459], [5.465, 10.244, 8.568], [4.212, 3.61, 5.261], [0.583, 0.924, 4.491], [2.261, 2.538, 3.639], [6.999, 9.356, 0.353], [9.727, 5.037, 1.861], [7.507, 9.612, 6.485], [7.716, 3.041, 1.597], [3.113, 1.496, 6.477], [3.15, 7.885, 4.217], [6.692, 6.752, 1.351], [0.937, 5.23, 10.295], [4.303, 9.621, 10.602], [9.849, 3.244, 10.633], [6.087, 3.745, 10.055], [7.63, 0.068, 3.957], [4.742, 1.53, 10.24], [4.307, 5.34, 0.607], [2.837, 2.928, 0.388], [0.5, 4.952, 4.152], [0.922, 8.988, 10.519], [3.405, 5.448, 3.182], [1.708, 9.416, 5.754], [2.904, 10.505, 3.7], [2.549, 9.341, 8.422], [7.809, 8.255, 3.643], [5.925, 0.722, 1.45], [7.04, 7.071, 5.833], [1.317, 5.716, 7.418], [4.946, 3.182, 1.993], [0.701, 0.834, 7.475], [0.534, 1.709, 1.327], [5.654, 9.397, 2.833], [5.529, 6.741, 3.857], [6.686, 5.961, 8.098], [0.843, 3.305, 6.319], [2.192, 0.94, 9.527], [4.153, 7.538, 1.771], [8.772, 0.3, 1.726], [10.135, 0.353, 9.883], [10.477, 9.286, 7.802], [7.939, 5.541, 10.27], [3.175, 6.794, 9.171], [9.644, 9.498, 5.367], [5.55, 7.395, 10.065], [1.466, 4.36, 1.811], [6.239, 1.15, 6.435], [8.894, 8.493, 1.44]], "Si": [[4.047, 6.934, 3.287], [8.335, 10.48, 5.326], [3.207, 1.368, 10.715], [5.16, 6.737, 0.762], [7.085, 6.94, 4.192], [0.432, 5.413, 2.571], [5.909, 6.745, 6.945], [4.557, 4.259, 6.693], [3.042, 9.348, 4.86]], "Ta": [[4.087, 8.499, 9.05], [7.847, 7.594, 10.702], [9.154, 1.376, 0.301], [10.283, 5.126, 6.828], [8.3, 3.842, 3.205], [7.594, 2.591, 6.356]], "Ti": [[2.249, 5.245, 8.821], [6.089, 2.567, 0.719], [0.924, 10.104, 9.109], [0.355, 10.548, 5.944], [9.734, 5.261, 10.491], [5.724, 10.215, 6.782], [9.012, 8.404, 7.246], [4.626, 0.063, 2.611], [1.88, 2.204, 7.664], [5.898, 10.636, 10.355], [1.345, 0.606, 2.608], [0.675, 3.061, 4.495], [3.498, 4.263, 1.81], [0.991, 3.318, 0.192], [7.514, 9.674, 2.468], [0.026, 8.352, 1.26], [3.663, 1.979, 4.803], [7.194, 4.374, 8.825]]}}, "run_times": ["melt and quench on the learned potential PET-MAD-S 1.6 (with VASP's single points, to correct its pressure), 6 runs (98 to 102 atoms): 7,231 to 10,977 s each on 4 vCPUs (AMD EPYC).", "r²SCAN+rVV10 relaxation in VASP, 6 runs (98 to 102 atoms): 1,141 to 6,674 s each on 16 vCPUs (AMD EPYC, Intel Xeon).", "r²SCAN response to a field in VASP, 4 runs (98 to 102 atoms): 1,322 to 2,347 s each on 16 vCPUs (AMD EPYC, Intel Xeon).", "r²SCAN response to a field in VASP (again, by damped steps, as the Born charges had missed their sum rule), 2 runs (101 to 102 atoms): 1,986 to 3,739 s each on 16 vCPUs (AMD EPYC, Intel Xeon).", "r²SCAN+rVV10 force constants in VASP, 4 runs (98 to 102 atoms): 564 to 1,155 s each on 16 vCPUs (AMD EPYC, Intel Xeon).", "r²SCAN+rVV10 elastic constants in VASP, 6 runs (98 to 102 atoms): 942 to 2,955 s each on 16 vCPUs (AMD EPYC, Intel Xeon).", "HSE06 levels in VASP, 4 runs (98 to 102 atoms): 183 to 459 s each on 16 vCPUs (AMD EPYC, Intel Xeon).", "r²SCAN optical spectrum in VASP, 4 runs (98 to 102 atoms): 849 to 1,204 s each on 16 vCPUs (AMD EPYC)."]}